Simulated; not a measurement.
{"formula": "Mn2GeO4", "space_group": "Imma", "property": "relaxed structure and formation energy", "method": {"name": "r²SCAN+U (U = 1.7 eV on Mn)", "program": "dft", "known_error": "On oxides and halides with a U in our tests, it missed measured formation enthalpies by 0.03 eV per atom and volumes by 1% on average. Its competing phases and elements may have used any of our builds. Put on one zero, their energies agreed within 0.13 meV per atom in nine of ten, but about one magnetic run in fifty ended in another state."}, "notes": ["A learned potential took the relaxation's first steps, and DFT finished it. No distortion of lower symmetry was looked for, except any that an order of spins or orbitals brings, so the crystal may be unstable against one.", "The hull is built from a list of measured and predicted phases of these elements, in the same method. Most of those were relaxed by a learned potential and then loosely by DFT, which in a few left the potential's cell as it was.", "The energies of the metals with a U, and of O₂, F₂ and Cl₂, each have a shift that is fitted to measured formation enthalpies.", "A label such as Mn1 counts that element's sites, in the structure's order.", "The measured crystal that matches it was made under high pressure, and may be only metastable at normal pressure.", "The formation energy is relative to Mn's fitted energy, diamond Ge and O₂'s fitted energy.", "In our tests on oxides of divalent Mn or Ni, the gap in r²SCAN with a U was mostly too narrow, by up to 1.8 eV.", "r²SCAN+U can choose the wrong magnetic order, or give one to a crystal that really has none."], "caution": "Some of these results are doubtful; see the notes after them.", "values": {"formation_energy_eV_per_atom": -2.009, "energy_above_hull_meV_per_atom": 0, "band_gap_eV": 1.06, "gap_is_direct": false, "least_direct_gap_eV": 1.07, "density_g_per_cm3": 5.11, "volume_Å3_per_atom": 11.45, "magnetic_order": "ferrimagnetic", "kind_of_order_is_decided_in_this_method": true, "net_moment_μB_per_formula_unit": 0.0, "dimensions_of_bonding": 3, "is_polar": false, "nearest_neighbours_Å": {"Ge–O": 1.76, "Mn–O": 2.13}, "neighbours": {"Mn1, Mn2 and Mn3": "6 O at 2.13 to 2.24 Å [MnO₆ octahedron, angles 84 to 99°]", "Ge": "4 O (3 at 1.76 and 1 at 1.83 Å) [GeO₄ tetrahedron, angles 105 to 113°]", "O1": "2 Ge at 1.83 Å (120° apart) and 1 Mn at 2.18 Å", "O2": "5 Mn (4 at 2.13 and 1 at 2.15 Å)", "O3 and O4": "1 Ge at 1.76 Å and 3 Mn at 2.16 to 2.24 Å"}, "shortest_distances_of_other_pairs_Å": {"Mn–Mn": 2.94, "Ge–Ge": 3.17, "Mn–Ge": 3.47}, "lowest_mixture_of_other_formulas": [{"formula": "MnGeO3", "space_group": "R-3", "share_of_atoms": 0.714, "formation_energy_eV_per_atom": -1.996, "structure_is_from": "the Materials Project"}, {"formula": "MnO", "space_group": "Fm-3m", "share_of_atoms": 0.286, "formation_energy_eV_per_atom": -1.97, "structure_is_from": "the Materials Project"}], "energy_above_that_mixture_meV_per_atom": -20}, "measured": ["Measured at an unlisted temperature: a = 6.025 Å, b = 12.095 Å and c = 8.752 Å (Morimoto et al., American Mineralogist 57, 62, 1972; COD 9000261). That crystal was made under high pressure. The relaxed volume is 0.6% larger. In the measured cell, the relaxed fractional coordinates put every atom within 0.04 Å of its measured place.", "Measured: density 5.13 g/cm³ (β, modified spinel, X-ray density, quenched from high pressure, X-ray diffraction).", "Measured: density 5.13 g/cm³ (β, modified spinel, single crystal, X-ray density)."], "structure": {"cell": {"a": 6.037, "b": 12.107, "c": 8.774}, "sites": [["Mn", "4a", 0, 0, 0], ["Mn", "4e", 0, 0.25, 0.0316], ["Mn", "8g", 0.25, 0.6285, 0.25], ["Ge", "8h", 0, 0.1192, 0.3836], ["O", "4e", 0, 0.25, 0.2801], ["O", "4e", 0, 0.25, 0.786], ["O", "8h", 0, 0.0084, 0.2537], ["O", "16j", 0.2415, 0.1233, 0.4959]], "relaxed_in": "r²SCAN+U (U = 1.7 eV on Mn)", "before_relaxation": {"source": "a measured one from the Crystallography Open Database", "space_group": "Imma", "cell": {"a": 6.025, "b": 12.095, "c": 8.752}, "sites": [["Mn", "4a", 0, 0, 0], ["Mn", "4e", 0, 0.25, 0.0361], ["Mn", "8g", 0.25, 0.6281, 0.25], ["Ge", "8h", 0, 0.1192, 0.3836], ["O", "4e", 0, 0.25, 0.2813], ["O", "4e", 0, 0.25, 0.7877], ["O", "8h", 0, 0.0091, 0.2546], ["O", "16j", 0.2412, 0.1223, 0.4966]]}}, "notes_on_the_results": {"notes": ["Through their 6 O, Mn1 and Mn2 each share edges with 6 Mn, and corners with 6 Ge. Through its 6 O, Mn3 shares edges with 7 Mn, and corners with 2 Mn (Mn–O–Mn 163°) and 4 Ge. Through its 4 O, Ge shares corners with 10 Mn and 1 Ge (Ge–O–Ge 120°).", "Another structure of this formula, one built by analogy with a form of Fe₂GeO₄, in space group Fd-3m, lies 7 meV per atom above the crystal.", "The relaxed crystal is itself among the listed phases, one from the Materials Project, and the Materials Project or the COD lists a sample in its space group.", "Its opposed Mn moments are equal, as in an antiferromagnet, and it counts as ferrimagnetic only because no symmetry relates their sites.", "In rougher runs, whose k-points may differ, another magnetic order lies only 2.3 meV per Mn above the one that is given, and has a gap in r²SCAN+U that is about 0.5 eV wider.", "In its magnetic order, a distortion shifts atoms by up to 0.02 Å, which is averaged out in the structure that is given.", "Occupations of the d shells' natural orbitals, out of 1 for each spin, with U = 1.7 eV on Mn: Mn1, majority 1.00 × 2, 0.99 × 3 and minority 0.10, 0.09, 0.03 × 3; Mn2, majority 1.00 × 2, 0.99 × 3 and minority 0.10, 0.09, 0.03 × 2, 0.02; Mn3, majority 1.00 × 2, 0.99 × 3 and minority 0.10, 0.09, 0.04, 0.03 × 2.", "The band gap runs from the top of the valence bands at Γ in the spin of the positive moments to the bottom of the conduction bands at Γ in the other. The least direct gap within one spin lies at Γ."]}, "run_times": {"relaxation_and_ground_state": ["The learned potential PET-OMat, first guess at the structure, which DFT may not use (28 atoms): 9 s on 4 vCPUs (Intel Xeon).", "r²SCAN+U single point (28 atoms, 32 k-points, spin-polarised): 22 s on 4 vCPUs (AMD EPYC).", "r²SCAN+U single point, 44 runs (spin-polarised): from 10 s (28 atoms, 72 k-points, light settings) to 2.4 min (56 atoms, 90 k-points) on 16 vCPUs (AMD EPYC), summing to 19 min.", "r²SCAN+U relaxation, 3 runs (spin-polarised, 5 steps): from 23 s (28 atoms, 32 k-points) to 89 s (56 atoms, 18 k-points) on 16 vCPUs (AMD EPYC), summing to 2.3 min.", "r²SCAN+U single point with band energies, 2 runs (28 atoms, 180 k-points, spin-polarised): 55 s (bands at 4 k-points) and 78 s (bands at 56 k-points) on 16 vCPUs (AMD EPYC).", "Together these used 6.3 vCPU-hours."]}}